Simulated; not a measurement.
{"formula": "Rb6Ag2O", "space_group": "P6_3mc", "property": "Bader charges", "method": {"name": "r²SCAN, with Bader's analysis of the density", "program": "our DFT code", "known_error": "In our tests on over 100 crystals, our DFT code's and VASP's mean charges of an element differed by 0.01 e in the median, and by about 0.3 e at most, in perchlorates, where our DFT code's match a calculation with all the electrons."}, "notes": ["A Bader charge is not an oxidation state: in a salt it's usually smaller, and in an alloy it also counts how the atoms share the space.", "Our own script averages the atoms' charges, and gives any maximum of the density on a bond between two like atoms of a non-metal or metalloid to those atoms.", "Electrons between the atoms, as in an electride, count as an atom's unless the density has a maximum there."], "values": {"mean_charges_e": {"Rb": 0.64, "Ag": -1.14, "O": -1.49}, "mean_basin_volumes_Å3": {"Rb": 37.2, "Ag": 69.8, "O": 20.3}, "electrons_outside_the_atoms_per_formula_unit": 0.07}, "structure": {"cell": {"a": 8.118, "c": 13.556}, "sites": [["Rb", "6c", 0.1702, 0.8298, 0], ["Rb", "6c", 0.4878, 0.5122, 0.2248], ["Ag", "2a", 0, 0, 0.2296], ["Ag", "2b", "1/3", "2/3", 0.4883], ["O", "2b", "1/3", "2/3", 0.1058]], "relaxed_in": "r²SCAN", "starting_structure": "a calculated one from the Alexandria database"}, "ground_state": {"method": "r²SCAN", "program": "our DFT code", "energy_above_hull_meV_per_atom": 80, "magnetic_order": "none"}, "notes_on_the_results": {"notes": ["The density has maxima away from the nuclei, whose 0.07 electrons per formula unit belong to no atom."]}, "run_times": {"this_property": ["Our DFT code, r²SCAN single point with Bader charges (18 atoms, 144 k-points): 18 s on 16 vCPUs (Intel Xeon)."]}}